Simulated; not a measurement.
{"material": "amorphous Si₆₂B₂₆Ge₁₂ oxide", "family": "silicate glasses and oxynitrides", "design": {"base": "Si", "second": "Ge", "second_percent": 12, "third": "B", "third_percent": 26, "fourth": null, "fourth_percent": 0, "nitrogen": 0}, "nominal_atomic_percent": {"B": 9.06, "Ge": 4.18, "O": 65.16, "Si": 21.6}, "method": "One cell of this glass, which learned potentials quenched from the melt and DFT then relaxed. One cell's values scatter about the glass's. Springs kept the hot anions from pairing. So fast a quench leaves more disorder than a real glass has, and the composition may really crystallise or unmix. VASP then calculated the cells in r²SCAN+rVV10 at one k-point, without spin. A cell counts as relaxed if no force is over 0.15 eV/Å. A learned potential proposes how the ions follow a strain or a field, and directions in which it slides are pinned. That can leave one cell's modulus a fifth too high. The moduli are Voigt's averages, an upper bound. Neighbours are counted within 1.32 times the cation's usual distance to its three nearest anions, and their means are over the cations. The mean bond length averages each kind of bond's median. The formation energy is from the elements' crystals and molecules, whose runs had their own cutoff and k-meshes, with no correction. The electrons' responses are plain r²SCAN's. The spectrum is of independent electrons on a finer mesh, with the empty bands raised by HSE06's shift. Tauc's line is fitted where α is 30,000 to 100,000 per cm, and no gap is given where it ends well below the cells' lowest transitions. The index is at 633 nm, from ε∞ in a finite field, with that spectrum's dispersion.", "check_against_measurements": {"summary": "Against measurements on dense films and bulk glasses of oxides and oxynitrides, this method's mean error, and its root-mean-square error in a change, were: density 1% low and 5% (45 cases); Young's modulus 18% low and 21% (29 cases); index 1% high and 3% (34 cases); dielectric constant κ 3% low and 37% (76 cases); Tauc gap 13% low and 23% (31 cases, and 1 with no value). Over amorphous materials of all sorts, they were 1% high and 2% for 50 bond lengths, and 1% high and 13% for 53 coordination numbers. No formation energy or thermal conductivity was compared.", "properties": {"density": {"bar": "met", "least_change_taken_as_resolved": "12%"}, "Young's modulus": {"bar": "missed, with an error in a change of 21% (23% among films), against a bar of 11% and 64% for predicting no change", "least_change_taken_as_resolved": "26%"}, "refractive index": {"bar": "missed, with an error in a change of 4.1% among films, against a bar of 3.5% and 19% for predicting no change", "least_change_taken_as_resolved": "7%"}, "dielectric constant κ": {"bar": "missed, with an error in a change of 37% (45% among films), against a bar of 15% and 90% for predicting no change", "least_change_taken_as_resolved": "45%"}, "Tauc gap": {"bar": "missed, with an error in a change of 23%, against a bar of 9% and 39% for predicting no change", "least_change_taken_as_resolved": "26%"}, "mean bond length": {"bar": "missed, with an error in a change of 2.7% among films, against a bar of 2% and 22% for predicting no change", "least_change_taken_as_resolved": "4%"}, "mean coordination number": {"bar": "missed, with an error in a change of 13% (15% among films), against a bar of 10% and 69% for predicting no change", "least_change_taken_as_resolved": "17%"}}}, "atoms_in_the_cell": {"B": 8, "Ge": 4, "O": 64, "Si": 22}, "density_g_per_cm3": 2.403, "youngs_modulus_gpa": 61.413, "mean_coordination": 3.765, "mean_bond_length_angstrom": 1.589, "formation_energy_ev_per_atom": -2.7, "static_dielectric_constant": 3.979, "refractive_index": 1.493, "tauc_gap_ev": 6.751, "bulk_modulus_gpa": 42.089, "shear_modulus_gpa": 24.432, "electronic_dielectric_constant": 2.204, "hse06_gap_between_levels_at_gamma_ev": 6.473, "failures": [], "structure_from_the_learned_potential": {"cubic_cell_side_angstrom": 11.191, "positions_angstrom": {"B": [[1.251, 0.748, 3.717], [1.771, 4.252, 9.034], [10.961, 1.462, 1.732], [0.805, 7.67, 1.025], [6.71, 7.942, 10.344], [6.249, 4.353, 7.266], [7.809, 10.481, 4.749], [1.701, 5.37, 1.673]], "Ge": [[2.649, 5.227, 4.458], [7.584, 3.862, 0.109], [0.36, 2.518, 7.369], [6.475, 7.164, 7.706]], "O": [[2.235, 1.517, 0.178], [3.176, 3.6, 4.683], [3.762, 8.308, 0.698], [11.07, 2.435, 0.77], [1.302, 5.439, 5.544], [2.213, 5.774, 2.859], [5.386, 0.41, 7.45], [1.098, 7.459, 9.353], [3.86, 6.402, 4.82], [5.82, 8.987, 10.406], [1.484, 8.454, 1.932], [7.6, 11.086, 0.257], [10.55, 10.216, 6.534], [2.592, 5.341, 9.218], [1.914, 4.067, 1.283], [2.537, 7.208, 7.264], [0.904, 2.426, 5.703], [7.569, 4.147, 7.54], [9.862, 2.821, 7.698], [6.58, 6.927, 9.437], [4.754, 1.242, 0.321], [5.713, 5.64, 7.178], [10.206, 8.982, 4.039], [9.723, 7.778, 9.099], [7.558, 10.507, 8.566], [9.809, 5.344, 8.176], [8.106, 2.475, 1.05], [7.737, 5.341, 1.012], [8.64, 3.876, 9.928], [7.105, 10.51, 5.907], [5.479, 3.237, 7.019], [5.887, 3.605, 10.879], [1.805, 9.824, 7.326], [5.858, 8.817, 7.505], [8.112, 7.182, 7.117], [7.389, 9.709, 3.687], [3.55, 10.419, 10.334], [11.171, 9.89, 9.175], [0.64, 0.923, 8.021], [11.117, 8.334, 0.195], [3.361, 1.8, 6.614], [4.293, 2.24, 9.092], [9.317, 7.273, 2.036], [6.706, 7.445, 2.345], [1.212, 3.544, 10.044], [1.458, 3.833, 7.785], [5.821, 7.927, 4.816], [9.875, 0.638, 1.68], [10.742, 6.471, 4.077], [3.059, 10.657, 1.661], [1.336, 8.112, 5.231], [8.999, 11.158, 4.678], [3.715, 7.81, 9.402], [6.657, 1.493, 9.604], [3.801, 8.632, 3.234], [8.264, 7.317, 4.396], [10.678, 7.163, 6.663], [7.739, 7.858, 0.033], [1.011, 6.302, 0.907], [2.482, 1.112, 4.197], [3.705, 8.972, 5.758], [9.181, 1.024, 10.141], [0.533, 11.0, 4.361], [0.787, 1.398, 2.617]], "Si": [[3.374, 0.372, 0.332], [8.757, 1.051, 0.571], [0.417, 6.776, 5.41], [2.315, 8.589, 6.444], [4.687, 1.9, 7.53], [7.724, 0.299, 9.831], [4.232, 7.955, 4.619], [9.548, 6.874, 7.771], [4.203, 8.916, 10.462], [7.884, 6.925, 1.33], [8.951, 4.0, 8.356], [5.37, 2.158, 10.321], [10.38, 10.333, 4.907], [2.997, 9.032, 1.92], [1.369, 2.893, 0.304], [0.406, 10.544, 7.749], [2.502, 6.909, 8.836], [2.499, 2.27, 5.331], [7.006, 8.126, 3.784], [9.651, 7.538, 3.602], [11.054, 8.39, 9.776], [6.436, 10.349, 7.356]]}}, "structure_relaxed_by_dft": {"cubic_cell_side_angstrom": 11.173, "positions_angstrom": {"B": [[1.264, 0.74, 3.711], [1.775, 4.251, 9.011], [10.949, 1.445, 1.726], [0.798, 7.659, 1.034], [6.704, 7.926, 10.322], [6.226, 4.34, 7.252], [7.798, 10.469, 4.741], [1.688, 5.359, 1.679]], "Ge": [[2.642, 5.224, 4.462], [7.581, 3.849, 0.115], [0.363, 2.521, 7.348], [6.447, 7.145, 7.683]], "O": [[2.233, 1.52, 0.168], [3.171, 3.595, 4.672], [3.745, 8.299, 0.695], [11.044, 2.42, 0.76], [1.298, 5.432, 5.553], [2.198, 5.768, 2.868], [5.363, 0.399, 7.442], [1.092, 7.45, 9.332], [3.858, 6.395, 4.82], [5.814, 8.976, 10.392], [1.479, 8.439, 1.947], [7.59, 11.045, 0.254], [10.53, 10.206, 6.532], [2.598, 5.337, 9.202], [1.897, 4.056, 1.286], [2.539, 7.201, 7.247], [0.9, 2.415, 5.676], [7.546, 4.154, 7.537], [9.844, 2.828, 7.66], [6.572, 6.91, 9.415], [4.753, 1.235, 0.338], [5.678, 5.626, 7.16], [10.197, 8.977, 4.033], [9.696, 7.779, 9.087], [7.54, 10.471, 8.551], [9.788, 5.346, 8.166], [8.103, 2.457, 1.048], [7.736, 5.326, 1.024], [8.634, 3.855, 9.913], [7.096, 10.49, 5.9], [5.469, 3.215, 7.016], [5.881, 3.596, 10.865], [1.803, 9.815, 7.316], [5.828, 8.797, 7.489], [8.086, 7.177, 7.098], [7.375, 9.702, 3.674], [3.541, 10.408, 10.313], [11.157, 9.883, 9.17], [0.648, 0.933, 8.013], [11.097, 8.329, 0.201], [3.34, 1.79, 6.613], [4.273, 2.227, 9.089], [9.314, 7.27, 2.029], [6.7, 7.43, 2.336], [1.207, 3.538, 10.015], [1.466, 3.831, 7.757], [5.825, 7.911, 4.816], [9.867, 0.609, 1.675], [10.734, 6.464, 4.07], [3.048, 10.642, 1.662], [1.341, 8.108, 5.215], [8.99, 11.153, 4.667], [3.714, 7.801, 9.384], [6.641, 1.479, 9.592], [3.808, 8.627, 3.233], [8.261, 7.316, 4.391], [10.658, 7.174, 6.654], [7.742, 7.841, 0.023], [0.998, 6.292, 0.911], [2.499, 1.101, 4.187], [3.71, 8.974, 5.75], [9.173, 1.006, 10.119], [0.542, 10.985, 4.364], [0.797, 1.393, 2.612]], "Si": [[3.366, 0.375, 0.335], [8.748, 1.029, 0.571], [0.418, 6.774, 5.408], [2.319, 8.586, 6.431], [4.667, 1.888, 7.525], [7.713, 0.283, 9.811], [4.237, 7.947, 4.616], [9.523, 6.874, 7.758], [4.197, 8.907, 10.445], [7.883, 6.915, 1.324], [8.931, 3.997, 8.337], [5.358, 2.15, 10.312], [10.368, 10.324, 4.904], [2.99, 9.019, 1.926], [1.359, 2.891, 0.294], [0.407, 10.536, 7.745], [2.5, 6.903, 8.822], [2.501, 2.26, 5.318], [7.0, 8.118, 3.773], [9.647, 7.533, 3.594], [11.031, 8.38, 9.765], [6.415, 10.324, 7.34]]}}, "run_times": ["melt and quench on the learned potential PET-MAD-S 1.6 (with VASP's single points, to correct its pressure), 6 runs (98 to 103 atoms): 5,301 to 8,058 s each on 4 vCPUs (AMD EPYC).", "r²SCAN+rVV10 relaxation in VASP, 6 runs (98 to 103 atoms): 464 to 1,131 s each on 16 vCPUs (AMD EPYC, Intel Xeon).", "r²SCAN response to a field in VASP, 4 runs (98 to 103 atoms): 1,162 to 1,714 s each on 16 vCPUs (AMD EPYC, Intel Xeon).", "r²SCAN+rVV10 force constants in VASP, 4 runs (98 to 103 atoms): 1,016 to 1,979 s each on 16 vCPUs (AMD EPYC, Intel Xeon).", "r²SCAN+rVV10 elastic constants in VASP, 6 runs (98 to 103 atoms): 1,697 to 2,116 s each on 16 vCPUs (AMD EPYC).", "HSE06 levels in VASP, 4 runs (98 to 103 atoms): 169 to 249 s each on 16 vCPUs (AMD EPYC).", "r²SCAN optical spectrum in VASP, 4 runs (98 to 103 atoms): 514 to 1,109 s each on 16 vCPUs (AMD EPYC).", "r²SCAN response to a field in VASP (again, by damped steps, as the Born charges had missed their sum rule) (100 atoms): 3,367 s on 16 vCPUs (AMD EPYC)."]}